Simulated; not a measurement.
{"formula": "CaMg5Cl12", "space_group": "C2/m", "property": "effective masses", "method": {"name": "r²SCAN+rVV10 without spin–orbit coupling or phonons, as the bare bands' conductivity masses, averaged over each edge's carriers at 300 K", "program": "The DFT code and BoltzTraP2 26.3.1", "known_error": "In our tests against HSE06 with spin–orbit coupling, r²SCAN's mean masses were 8% off for the electrons of 12 semiconductors and 13% off for the holes of nine, which were mostly too light."}, "notes": ["The layers lie in the ab plane.", "A carrier's mass is the harmonic mean over directions.", "The distance to the next band is the least at one k-point, among the states within 0.1 eV of the edge.", "The calculated cell is nearly 3 copies of a smaller one. That folds the bands, so the next band can be the same one, brought from another wavevector.", "The remaining notes are on the crystal's structure and ground state.", "The gap of a halide in r²SCAN+rVV10 is typically 25 to 35% too narrow, by our tests."], "structure": {"cell": {"a": 6.402, "b": 11.088, "c": 11.845, "beta": 100.38}, "sites": [["Ca", "2a", 0, 0, 0], ["Mg", "2d", 0, 0.5, 0.5], ["Mg", "4g", 0, 0.3333, 0], ["Mg", "4h", 0, 0.1667, 0.5], ["Cl", "4i", 0.1275, 0, 0.3841], ["Cl", "4i", 0.3171, 0, 0.8787], ["Cl", "8j", 0.1287, 0.3336, 0.3853], ["Cl", "8j", 0.2192, 0.1788, 0.1213]], "relaxed_in": "r²SCAN+rVV10", "starting_structure": "a calculated one from the Alexandria database"}, "values": {"electron_mass_mₑ": 0.41, "electron_masses_by_direction_mₑ": {"along a": 0.37, "along b": 0.37, "normal to the ab plane": 0.5}, "electron_mass_within_layers_mₑ": 0.37, "electron_density_of_states_mass_mₑ": 0.4, "effective_density_of_conduction_states_at_300_K_per_cm3": 6.4e+18, "distance_to_the_next_conduction_band_eV": 0.66, "hole_mass_mₑ": 1.6, "hole_masses_by_direction_mₑ": {"normal to the ab plane": 0.67, "along a": 4.9, "along b": 4.9}, "hole_mass_within_layers_mₑ": 4.9, "hole_density_of_states_mass_mₑ": 2.8, "effective_density_of_valence_states_at_300_K_per_cm3": 1.2e+20, "distance_to_the_next_valence_band_eV": 0.23}, "ground_state": {"method": "r²SCAN+rVV10", "program": "dft", "energy_above_hull_meV_per_atom": 17, "magnetic_order": "none"}, "run_times": {"this_property": ["r²SCAN+rVV10 single point with band energies, 6 runs (18 atoms, 24 k-points): from 9 s (bands at 44 k-points) to 55 s (bands at 264 k-points) on 16 vCPUs, summing to 2.8 min.", "BoltzTraP2, band interpolation and Boltzmann transport (18 atoms, 7 bands, 618 irreducible k-points): 16 s on 4 vCPUs (Intel Xeon).", "Together these used 46 vCPU-minutes."]}}